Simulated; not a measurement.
{"formula": "SrAmVO4", "space_group": "I4mm", "property": "electric field gradients and quadrupole couplings", "method": {"name": "r²SCAN+U (U = 1 eV on V)", "program": "dft", "known_error": "In our tests on 74 crystals, none a known magnet or with a U, 83 quadrupole couplings lay typically 10% from the measured ones, but small ones can be far off, and in four salts with nearly degenerate d orbitals Fe's Mössbauer splittings were mostly 1.6 to 3 times too large."}, "notes": ["The gradients are for atoms at rest. Vzz is the tensor's principal value of largest size. A coupling is the size of eQVzz/h, for the isotope's tabulated quadrupole moment Q (Stone, IAEA, INDC(NDS)-0833, 2021). A site's number counts its element's sites in the structure's order.", "Spin–orbit coupling is left out, which can move the gradients at and beside Am. In our tests it moved some heavy elements' by next to nothing, and Bi's in Bi₂Se₃ by over half.", "The gradients are those of the magnetic state, whose order, uneven filling of the orbitals or slight distortion can give a site a gradient or an asymmetry that the structure's symmetry forbids. Where it makes a site's atoms differ, the largest is given. An NQR line leaves out the hyperfine field of that order, which would split it.", "The remaining notes are on the crystal's structure and ground state.", "Nearly all the compounds of Am from which the hull is built are copies of like elements' compounds, so a missing competing phase is likelier than usual.", "A partly filled 5f shell has several states in r²SCAN, and a calculation can end in one that is up to 0.1 eV per atom above the lowest, with another gap and another ranking of the magnetic orders. In our tests against measurement, r²SCAN bound trivalent americium too weakly, by about 0.8 eV for each Am atom, and tetravalent by 0.4. So it can make americium divalent where it really isn't.", "The ground state's moments on americium are the spins alone, without the orbital moments that spin–orbit coupling brings. In trivalent americium, the usual kind, the orbital moment cancels the spin, so americium may really have no moment.", "r²SCAN puts the filled 5f levels of americium too high and the empty ones too low, which can close a gap, and then makes its magnetic order unreliable.", "r²SCAN+U can choose the wrong magnetic order, or give one to a crystal that really has none."], "caution": "Some of these results are doubtful; see the notes after them.", "structure": {"cell": {"a": 3.818, "c": 12.549}, "sites": [["Sr", "2a", 0, 0, 0], ["Am", "2a", 0, 0, 0.2901], ["V", "2a", 0, 0, 0.6433], ["O", "2a", 0, 0, 0.477], ["O", "2a", 0, 0, 0.8076], ["O", "4b", 0, 0.5, 0.1494]], "relaxed_in": "r²SCAN+U (U = 1 eV on V)", "starting_structure": "a calculated one, made by putting other elements into a structure from the Materials Project or the Crystallography Open Database, with its cell estimated from like compounds, by learned potentials and a fit to DFT's volumes"}, "values": {"sites": {"Sr": {"Vzz_1e21_V_per_m2": -4.24, "asymmetry": 0.0, "isotope": "87Sr", "quadrupole_coupling_size_MHz": 31.3, "highest_NQR_line_MHz": 5.22}, "Am": {"Vzz_1e21_V_per_m2": null}, "V": {"Vzz_1e21_V_per_m2": 0.03}, "O1": {"Vzz_1e21_V_per_m2": 1.35, "asymmetry": 0.0, "isotope": "17O", "quadrupole_coupling_size_MHz": 0.833, "highest_NQR_line_MHz": 0.25}, "O2": {"Vzz_1e21_V_per_m2": -0.79, "asymmetry": 0.0, "isotope": "17O", "quadrupole_coupling_size_MHz": 0.489, "highest_NQR_line_MHz": 0.147}, "O3": {"Vzz_1e21_V_per_m2": 0.98, "asymmetry": 0.53, "isotope": "17O", "quadrupole_coupling_size_MHz": 0.607, "highest_NQR_line_MHz": 0.173}}}, "ground_state": {"method": "r²SCAN+U", "program": "dft", "energy_above_hull_meV_per_atom": 6, "magnetic_order": "ferromagnetic"}, "notes_on_the_results": {"notes": ["In 10²¹ V/m², Vzz comes out as −30.5 (asymmetry 0.00) at Am. That isn't given as a value, since the f shell may be partly filled, and this calculation can't be relied on for which of its orbitals are filled.", "By Löwdin's projections, V's d orbitals hold 3.31 electrons, and dxy + dx²−y² − (dxz + dyz)/2 − dz² is −0.31, with z along the axis of Vzz. These counts move charge from anions to cations, so they compare only between sites with like neighbours, and to about 0.03 electron. A positive imbalance makes Vzz more positive, but uneven p orbitals, which aren't counted, often outweigh it.", "At Sr, O1, O2 and O3, a coarser mesh of k-points may change the gradient by up to a quarter, or by 0.04 × 10²¹ V/m² where it is small.", "At V the asymmetry comes out as 0.00, with Vzz along c (towards a neighbouring O), and 51V's coupling and highest NQR line as 0.042 and 0.009 MHz. Only Vzz is given as a value, and it shows only that the gradient is near zero, since in a metal so small a one may be mostly the k-mesh's noise.", "The remaining notes are on the crystal's structure and ground state.", "The V ions lie on a symmetry axis and, by a rough count from the net moment, may have their d level partly filled. Uniform strains that split it led to no clearly lower state, but no run started from a Jahn–Teller distortion that alternates from ion to ion. So r²SCAN+U could have missed a gap that needs such a distortion, or an order of the orbitals or charges.", "The electrons with a U may settle in several states, and this is the lowest that a search found in this cell.", "The crystal comes out as a metal with its U, which suits insulators: a U favours moments, and an order of charges or orbitals that would open a gap can be missed."]}, "run_times": {"this_property": ["r²SCAN+U single point with electric field gradients, 2 runs (7 atoms, spin-polarised): 51 s (2,304 k-points) and 66 s (3,969 k-points) on 16 vCPUs (Intel Xeon).", "r²SCAN+U single point (7 atoms, 1,176 k-points, spin-polarised): 2.1 min on 4 vCPUs (Intel Xeon).", "Together these used 39 vCPU-minutes."]}}